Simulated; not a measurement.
{"formula": "Ba4Cu3Si20", "space_group": "Pm-3n", "property": "relaxed structure and formation energy", "method": {"name": "r²SCAN", "program": "dft", "known_error": "On alloys and other crystals with few anions or none in our tests, it missed measured formation enthalpies by 0.05 eV per atom and volumes by 1.5% on average. Its competing phases and elements may have used any of our builds. Put on one zero, their energies agreed within 0.13 meV per atom in nine of ten, but about one magnetic run in fifty ended in another state."}, "notes": ["A learned potential took the relaxation's first steps, and DFT finished it. No distortion of lower symmetry was looked for, except any that an order of spins or orbitals brings, so the crystal may be unstable against one.", "The hull is built from a list of measured and predicted phases of these elements, in the same method. Most of those were relaxed by a learned potential and then loosely by DFT, which in a few left the potential's cell as it was.", "In our tests the cohesive energies of 22 transition metals missed by 0.4 eV per atom on average, and a compound carries its elements' errors in proportion.", "The states at the Fermi level are averaged over about 0.1 eV.", "A label such as Ba1 counts that element's sites, in the structure's order.", "The formation energy is relative to bcc Ba, fcc Cu and diamond Si.", "Our list of phases has no other structure of this formula, so none was compared.", "The relaxed crystal is itself among the listed phases, one from the Materials Project."], "structure": {"cell": {"a": 10.331}, "sites": [["Ba", "2a", 0, 0, 0], ["Ba", "6c", 0.25, 0, 0.5], ["Cu", "6d", 0.25, 0.5, 0], ["Si", "16i", 0.1838, 0.1838, 0.1838], ["Si", "24k", 0, 0.1196, 0.3116]], "relaxed_in": "r²SCAN", "before_relaxation": {"source": "a calculated one from the Materials Project", "space_group": "Pm-3n", "cell": {"a": 10.344}, "sites": [["Ba", "2a", 0, 0, 0], ["Ba", "6c", 0.25, 0, 0.5], ["Cu", "6d", 0.25, 0.5, 0], ["Si", "16i", 0.1839, 0.1839, 0.1839], ["Si", "24k", 0, 0.1196, 0.3114]]}}, "values": {"formation_energy_eV_per_atom": -0.246, "energy_above_hull_meV_per_atom": 0, "cohesive_energy_eV_per_atom": 4.44, "band_gap_eV": 0.0, "states_at_fermi_level_per_eV_per_atom": 0.37, "unenhanced_sommerfeld_coefficient_mJ_per_K2_per_mol_of_atoms": 0.86, "density_g_per_cm3": 3.92, "volume_Å3_per_atom": 20.42, "magnetic_order": "none", "dimensions_of_bonding": 3, "is_polar": false, "nearest_neighbours_Å": {"Cu–Si": 2.37, "Si–Si": 2.37, "Ba–Si": 3.29}, "neighbours": {"Ba1": "20 Si (8 at 3.29 and 12 at 3.45 Å)", "Ba2": "20 Si (8 at 3.46, 8 at 3.84 and 4 at 3.98 Å) and 4 Cu at 3.65 Å", "Cu": "4 Si at 2.37 Å and 4 Ba at 3.65 Å", "Si1": "4 Si (1 at 2.37 and 3 at 2.41 Å), 4 Ba (1 at 3.29 and 3 at 3.84 Å) and 3 Cu at 3.84 Å [9 more Si at 3.80 to 3.90 Å]", "Si2": "1 Cu at 2.37 Å, 3 Si (2 at 2.41 and 1 at 2.47 Å) and 4 Ba (1 at 3.45, 2 at 3.46 and 1 at 3.98 Å) [11 more Si at 3.85 to 3.98 Å]"}, "lowest_mixture_of_other_formulas": [{"formula": "Ba4Cu2Si21", "space_group": "Ama2", "share_of_atoms": 0.914, "formation_energy_eV_per_atom": -0.236, "structure_is_from": "the Materials Project"}, {"formula": "BaCu9Si4", "space_group": "I4/mcm", "share_of_atoms": 0.061, "formation_energy_eV_per_atom": -0.218, "structure_is_from": "the Materials Project"}, {"formula": "Ba2CuSi3", "space_group": "Fddd", "share_of_atoms": 0.025, "formation_energy_eV_per_atom": -0.499, "structure_is_by_analogy": true}], "energy_above_that_mixture_meV_per_atom": -4}, "notes_on_the_results": {"notes": ["No moments survive from a start with parallel spins."]}, "run_times": {"relaxation_and_ground_state": ["The learned potential PET-MAD, first guess at the structure, which DFT may not use (54 atoms): 12 s on 4 vCPUs (Intel Xeon).", "r²SCAN single point (54 atoms, 3×3×3 k-mesh, spin-polarised): 16 s on 16 vCPUs (AMD EPYC).", "r²SCAN single point, 3 runs (54 atoms): from 16 s (32 k-points, light settings) to 2.8 min (32 k-points, spin-polarised, light settings) on 4 vCPUs, summing to 3.5 min.", "r²SCAN relaxation (54 atoms, 54 k-points, 5 steps): 15 s on 16 vCPUs (AMD EPYC).", "r²SCAN single point with band energies (54 atoms, 54 k-points, bands at 19 k-points): 29 s on 16 vCPUs (AMD EPYC).", "Together these used 31 vCPU-minutes."]}}